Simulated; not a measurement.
{"formula": "MnFe2SnC", "space_group": "C2/m", "property": "electric field gradients and quadrupole couplings", "method": {"name": "r²SCAN", "program": "dft", "known_error": "In our tests on 74 crystals, none a known magnet or with a U, 83 quadrupole couplings lay typically 10% from the measured ones, but small ones can be far off, and in four salts with nearly degenerate d orbitals Fe's Mössbauer splittings were mostly 1.6 to 3 times too large."}, "notes": ["The gradients are for atoms at rest. Vzz is the tensor's principal value of largest size. A coupling is the size of eQVzz/h, for the isotope's tabulated quadrupole moment Q (Stone, IAEA, INDC(NDS)-0833, 2021).", "Spin–orbit coupling is left out, which can move the gradients at and beside Sn. In our tests it moved some heavy elements' by next to nothing, and Bi's in Bi₂Se₃ by over half.", "The gradients are those of the magnetic state, whose order, uneven filling of the orbitals or slight distortion can give a site a gradient or an asymmetry that the structure's symmetry forbids. Where it makes a site's atoms differ, the largest is given. An NQR line leaves out the hyperfine field of that order, which would split it.", "The remaining notes are on the crystal's structure and ground state.", "r²SCAN puts the magnetic metals Cr, Fe and Co too low in energy beside many of their compounds, so one that has been made can seem unstable, most of all where that element is among its competing phases. r²SCAN puts grey tin, the reference for Sn, about 0.1 eV per atom too far below white tin, the metal (against the real difference in Mehl et al., arXiv:2010.07168). So a metal's formation energy can be about 0.1 eV too high for each Sn atom, as our fit to measured intermetallics also finds, with a wide scatter. That changes its energy above the hull only where elemental Sn is a competing phase.", "r²SCAN can give a metal moments that are too large, or that the real one lacks, and can choose the wrong order."], "caution": "Some of these results are doubtful; see the notes after them.", "values": {"sites": {"Mn": {"Vzz_1e21_V_per_m2": -9.99, "asymmetry": 0.13, "Vzz_axis": "towards a neighbouring C", "isotope": "55Mn", "quadrupole_coupling_size_MHz": 79.7, "highest_NQR_line_MHz": 23.8}, "Fe": {"Vzz_1e21_V_per_m2": -7.38, "asymmetry": 0.49}, "Sn": {"Vzz_1e21_V_per_m2": 6.29, "asymmetry": 0.52}, "C": {"Vzz_1e21_V_per_m2": -0.22, "asymmetry": 0.16}}}, "structure": {"cell": {"a": 5.652, "b": 5.543, "c": 4.038, "beta": 93.14}, "sites": [["Mn", "2a", 0, 0, 0], ["Fe", "4f", 0.25, 0.25, 0.5], ["Sn", "2b", 0, 0.5, 0], ["C", "2c", 0, 0, 0.5]], "relaxed_in": "r²SCAN", "starting_structure": "a calculated one from the Alexandria database"}, "ground_state": {"method": "r²SCAN", "program": "dft", "energy_above_hull_meV_per_atom": 90, "magnetic_order": "antiferromagnetic"}, "notes_on_the_results": {"notes": ["By Löwdin's projections, Mn's d orbitals hold 5.75 electrons, and dxy + dx²−y² − (dxz + dyz)/2 − dz² is −0.01, with z along the axis of Vzz. These counts move charge from anions to cations, so they compare only between sites with like neighbours, and to about 0.03 electron. A positive imbalance makes Vzz more positive, but uneven p orbitals, which aren't counted, often outweigh it.", "At Fe, Sn and C, a coarser mesh of k-points may change the gradient by up to a quarter, or by 0.04 × 10²¹ V/m² where it is small.", "The remaining notes are on the crystal's structure and ground state.", "The crystal's relaxation began in space group P4/mmm with 5 atoms in the primitive cell, and didn't keep that symmetry."]}, "run_times": {"this_property": ["r²SCAN single point with electric field gradients, 2 runs (10 atoms, spin-polarised): 1.9 min (1,584 k-points) and 3.5 min (3,150 k-points) on 16 vCPUs (AMD EPYC).", "r²SCAN single point (10 atoms, 9×9×9 k-mesh, spin-polarised): 67 s on 16 vCPUs (AMD EPYC).", "Together these used 1.7 vCPU-hours."]}}